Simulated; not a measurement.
{"molecule": "PtF4", "what": "How platinum tetrafluoride ionises, takes up an electron and breaks into ions, in the gas", "formula": "F4Pt", "about": "Each species is calculated as one molecule in vacuum, in its lowest form found. Molecules are chosen to fill series, and some have never been made.", "series": ["The ions of MF4, in the gas", "The ions of PtX4, in the gas", "The ions of PtFₙ, in the gas", "Ions by the loss of F from MF4, in the gas", "Ions by the loss of X from PtX4, in the gas", "Ions by the loss of F from PtFₙ, in the gas"], "method": {"program": "PySCF 2.15.1, with density fitting. Our own code converges most of its orbitals, by direct minimisation, moves the atoms, and does some of its sums in a faster order.", "structures": "Relaxed in ωB97X-D3(BJ) and def2-TZVP (def2-SVP on C and H past 12 atoms), with core potentials beyond Kr, and with diffuse s and p functions for an anion. Differences of its forces gave the harmonic vibrations. Hirshfeld's charges and spins rest on spherical, spin-restricted Hartree–Fock atoms in their ground configurations, with fractional fillings.", "search": "A neutral's shapes, conformers and spins were searched with the learned potential OrbMol-v2, and then with DFT. Each ion was relaxed in its likely spins, first in def2-SVP, from the neutral's structure, from forms that the potential proposed and, with up to 8 atoms, from stretched and bent ones. It's the lowest form that any start reached, even if its bonds changed. Other isomers weren't searched for, and may lie lower.", "energies": "Differences of single points on those structures, with all electrons and scalar relativity (X2C), in x2c-TZVPPall with diffuse s, p and d functions (on H, x2c-TZVPall with a diffuse s). Each electronic state is the lowest found in ωB97X-D3(BJ), and the other methods start from it. Open shells are unrestricted, and so is a singlet where that was found to lower it. The main method is ωB97M-V, whose VV10 term is added after convergence, and B2GP-PLYP is a double hybrid. Each species has the spin that is lowest in ωB97M-V, unless all three other functionals put another lower. PBE0, and r²SCAN more so, tend to spread a hole or an extra electron too widely, which makes such ions too stable. An anion counts only if it holds its electron, in ωB97M-V and at its own structure, since the energy of one that doesn't depends on the basis.", "CCSD(T)": "On BHandHLYP's determinant of the same state, in x2c-QZVPPall with diffuse s to f functions (on H, x2c-TZVPPall with diffuse s and p). The empty orbitals are cut to the natural ones with fillings over about 10⁻⁴, and MP2 adds the rest. The valence is correlated, with the outer core of groups 1 to 12 and the filled d shell of groups 13 and 14. It isn't extrapolated to a complete basis.", "shared_terms": "Every method's value includes the same spin–orbit shift, from two-component X2C with Boettger's screening, in a split-valence basis, with 30% exact and 70% non-collinear Slater exchange, whose spin part is scaled where a transition metal's spin would otherwise change. In tests that scaling itself lowered a state by up to 0.14 eV (2% of an ionisation energy), and which states had it isn't recorded. The shift can also miss much of a degenerate level's lowering, which matters most in small radicals of heavy metals. Adiabatic values and thresholds are for 0 K, with the same unscaled zero-point energies. Vertical ones have none. An affinity is positive where the anion lies below the neutral.", "neutrals_whose_search_was_refined_in_PBE0-D3(BJ)_in_dft": ["PtF4", "PtF3"]}, "checks_against_measurements": ["On 24 measured vertical ionisation energies of transition metals' compounds (d⁰ and d¹⁰ halides and oxides, metallocenes and two carbonyls), ωB97M-V is off by a mean of 0.22 eV (2.3%), which passes the limit of 5% that was set beforehand, as do its trends. It had no case like this one, so this counts as unchecked.", "On 23 measured adiabatic ionisation energies of transition metals' compounds (small oxides, carbonyls, Cp compounds and three monofluorides), ωB97M-V is off by a mean of 0.22 eV (2.9%), which passes the limit of 5% that was set beforehand, as do its trends. It had no case like this one, so this counts as unchecked.", "On 36 measured adiabatic electron affinities of transition metals' compounds (mostly oxides and carbonyls, with only two halides), ωB97M-V is off by a mean of 0.20 eV (9.8%), which passes the limit of 12% that was set beforehand, as do its trends. It had no case like this one, so this counts as unchecked.", "On 14 measured vertical detachment energies (two thirds of them of metal halides' closed-shell anions), ωB97M-V is off by a mean of 0.13 eV (2.7%), but that is too few to judge. It gave no value for 1 more. Its mean signed error is -2.0%, and its largest is 0.22 eV. Its differences between related molecules are 17% off, and 5 of the 5 that are clearly not zero have the right sign. The other methods' mean errors are PBE0-D3(BJ) 11.1% on 14, r²SCAN-D4 15.0% on 14, B2GP-PLYP-D3(BJ) 5.4% on 14, CCSD(T) 1.2% on 14.", "On 16 measured thresholds of dissociative ionisation (of halomethanes, three hydrides and three carbonyls), ωB97M-V is off by a mean of 0.25 eV (2.1%), which passes the limit of 3% that was set beforehand, as do its trends. It had no case like this one, so this counts as unchecked.", "Vertical affinities and the other thresholds have no check of their own."], "check_of_the_search": "120 of these molecules, of up to 25 atoms, were drawn at random and calculated again from other starts, with twice the search. Of 63 main-group ones, 59 kept their ionisation energies and adiabatic affinity within 0.05 eV (about 0.5% of an ionisation energy), and in 1 a value changed by over 0.2 eV or only one search found the ion. Of 57 with a transition metal, 54 kept their ionisation energies and adiabatic affinity within 0.05 eV (about 0.5% of an ionisation energy), and in none a value changed by over 0.2 eV or only one search found the ion.", "check_in_a_second_code": "Psi4 1.11 repeated ωB97M-V's single points for 56 small molecules drawn at random, from its own first guess and with no search for the electronic state. Of 99 adiabatic ionisation energies and affinities, 88 agree within 0.02 eV (about 0.2% of an ionisation energy, or 1% of an affinity), and 9 differ by over 0.1 eV. In 8 of those Psi4's total energies are the higher, as they would be if it stopped in a higher state. The median difference is 0.3 meV. ", "doubts": ["Some of these results are doubtful; see the notes after them."], "ionisation": {"vertical_ionisation_energy": {"eV": {"ωB97M-V": 12.98, "PBE0-D3(BJ)": 12.64, "r²SCAN-D4": 12.11, "B2GP-PLYP-D3(BJ)": 12.48, "CCSD(T)": 12.81}, "agreement": "They agree on its sign, and span 0.87 eV (7% of ωB97M-V's).", "of_which_eV": {"spin–orbit": 0.25}}, "adiabatic_ionisation_energy": {"eV": {"ωB97M-V": 12.78, "PBE0-D3(BJ)": 12.46, "r²SCAN-D4": 12.04, "B2GP-PLYP-D3(BJ)": 12.41, "CCSD(T)": 12.7}, "agreement": "They agree on its sign, and span 0.74 eV (6% of ωB97M-V's).", "of_which_eV": {"zero-point": 0.02, "spin–orbit": 0.24}}, "the_ion's_relaxation_from_the_neutral's_structure_in_ωB97M-V_eV": -0.21, "the_orbital_that_is_emptied_in_ωB97M-V": {"percent_on": {"F 2p": 50, "Pt 5d": 49}, "rms_radius_Å": 1.5, "without_that_electron_it_is_a": "quartet"}}, "attachment": {"vertical_electron_affinity": {"eV": {"ωB97M-V": 5.04, "PBE0-D3(BJ)": 4.81, "r²SCAN-D4": 4.42, "B2GP-PLYP-D3(BJ)": 4.98, "CCSD(T)": 5.09}, "agreement": "They agree on its sign, and span 0.67 eV (13% of ωB97M-V's).", "of_which_eV": {"spin–orbit": -0.02}}, "adiabatic_electron_affinity": {"eV": {"ωB97M-V": 5.34, "PBE0-D3(BJ)": 5.07, "r²SCAN-D4": 4.74, "B2GP-PLYP-D3(BJ)": 5.26, "CCSD(T)": 5.37}, "agreement": "They agree on its sign, and span 0.63 eV (12% of ωB97M-V's).", "of_which_eV": {"zero-point": 0.02, "spin–orbit": 0.01}}, "anion's_vertical_detachment_energy": {"eV": {"ωB97M-V": 5.59, "PBE0-D3(BJ)": 5.32, "r²SCAN-D4": 4.82, "B2GP-PLYP-D3(BJ)": 5.54, "CCSD(T)": 5.6}, "agreement": "They agree on its sign, and span 0.78 eV (14% of ωB97M-V's).", "of_which_eV": {"spin–orbit": -0.03}}, "the_ion's_relaxation_from_the_neutral's_structure_in_ωB97M-V_eV": -0.24, "the_extra_electron's_orbital_in_the_relaxed_anion_in_ωB97M-V": {"percent_on": {"Pt 5d": 68, "F 2p": 32}, "rms_radius_Å": 1.4, "without_that_electron_it_is_a": "triplet"}}, "breaking": {"a_threshold_is": "The least energy that an electron has to bring, for two parts at rest in their lowest forms. An ion can appear later than that, since no barrier or rate of breaking is calculated, and attachment happens only at the molecule's resonances, which aren't calculated either. A negative threshold means that the step gives out energy. To break a bond into neutrals or an ion pair, an electron usually has to excite the molecule first, which can take several eV more than the energy given. Only the breaks that are listed were calculated, and another, such as one within a ligand or the loss of H2 or HX, may need less.", "breaks": [{"parts": [{"species": "PtF3", "name": "platinum trifluoride", "spins": {"PtF3": "doublet", "PtF3⁺": "triplet", "PtF3⁻": "singlet"}, "in_ωB97M-V_eV": {"adiabatic ionisation energy": 11.76, "adiabatic electron affinity": 3.87}}, {"species": "F", "name": "fluorine atom", "spins": {"F": "doublet", "F⁺": "triplet", "F⁻": "singlet"}, "in_ωB97M-V_eV": {"adiabatic ionisation energy": 17.43, "adiabatic electron affinity": 3.34}}], "thresholds": [{"bond dissociation energy at 0 K": "PtF4 → PtF3 + F", "eV": {"ωB97M-V": 2.87, "PBE0-D3(BJ)": 3.06, "r²SCAN-D4": 3.56, "B2GP-PLYP-D3(BJ)": 2.98, "CCSD(T)": 2.94}, "agreement": "They agree on its sign, and span 0.69 eV (24% of ωB97M-V's).", "of_which_eV": {"zero-point": -0.08, "spin–orbit": 0.08}}, {"dissociative ionisation": "e⁻ + PtF4 → PtF3⁺ + F + 2 e⁻", "eV": {"ωB97M-V": 14.63, "PBE0-D3(BJ)": 14.57, "r²SCAN-D4": 14.75, "B2GP-PLYP-D3(BJ)": 14.53, "CCSD(T)": 14.62}, "agreement": "They agree on its sign, and span 0.22 eV (2% of ωB97M-V's).", "of_which_eV": {"zero-point": -0.06, "spin–orbit": 0.17}, "dissociation_energy_of_PtF4⁺_into_these_in_ωB97M-V_eV": 1.84}, {"dissociative ionisation": "e⁻ + PtF4 → PtF3 + F⁺ + 2 e⁻", "eV": {"ωB97M-V": 20.3, "PBE0-D3(BJ)": 20.49, "r²SCAN-D4": 21.09, "B2GP-PLYP-D3(BJ)": 20.35, "CCSD(T)": 20.26}, "agreement": "They agree on its sign, and span 0.83 eV (4% of ωB97M-V's).", "of_which_eV": {"zero-point": -0.08, "spin–orbit": 0.09}, "dissociation_energy_of_PtF4⁺_into_these_in_ωB97M-V_eV": 7.51}, {"dissociative attachment": "e⁻ + PtF4 → PtF3⁻ + F", "eV": {"ωB97M-V": -1.0, "PBE0-D3(BJ)": -0.61, "r²SCAN-D4": 0.11, "B2GP-PLYP-D3(BJ)": -0.9, "CCSD(T)": -0.99}, "agreement": "They disagree on its sign, and span 1.11 eV (111% of ωB97M-V's).", "of_which_eV": {"zero-point": -0.11, "spin–orbit": 0.26}, "dissociation_energy_of_PtF4⁻_into_these_in_ωB97M-V_eV": 4.34}, {"dissociative attachment": "e⁻ + PtF4 → PtF3 + F⁻", "eV": {"ωB97M-V": -0.47, "PBE0-D3(BJ)": -0.16, "r²SCAN-D4": 0.28, "B2GP-PLYP-D3(BJ)": -0.38, "CCSD(T)": -0.41}, "agreement": "They disagree on its sign, and span 0.75 eV (160% of ωB97M-V's).", "of_which_eV": {"zero-point": -0.08, "spin–orbit": 0.09}, "dissociation_energy_of_PtF4⁻_into_these_in_ωB97M-V_eV": 4.87}, {"ion pair": "e⁻ + PtF4 → PtF3⁺ + F⁻ + e⁻", "eV": {"ωB97M-V": 11.29, "PBE0-D3(BJ)": 11.35, "r²SCAN-D4": 11.46, "B2GP-PLYP-D3(BJ)": 11.18, "CCSD(T)": 11.28}, "agreement": "They agree on its sign, and span 0.28 eV (2% of ωB97M-V's).", "of_which_eV": {"zero-point": -0.06, "spin–orbit": 0.17}}]}], "notes": ["In ωB97M-V the lowest dissociative ionisation here is e⁻ + PtF4 → PtF3⁺ + F + 2 e⁻, at 14.63 eV. It's the lowest in the other methods too.", "In ωB97M-V the lowest dissociative attachment here is e⁻ + PtF4 → PtF3⁻ + F, at -1.00 eV. It's the lowest in the other methods too."]}, "structures": [{"species": "PtF4", "spin": "triplet", "⟨S²⟩_in_ωB97M-V": 2.01, "spins_relaxed": ["singlet", "triplet"], "electronic_energies_of_other_low_spins_over_this_one_eV": {"singlet": {"ωB97M-V": 0.27, "PBE0-D3(BJ)": 0.25, "r²SCAN-D4": 0.17, "B2GP-PLYP-D3(BJ)": 0.32, "note": "This is a mixture of spins (⟨S²⟩ is 0.96 in ωB97M-V), so the pure singlet's gap may differ much. It's probably about twice as large."}}, "in_ωB97X-D3(BJ)": {"parts": [{"part": "Pt", "count": 1, "Hirshfeld_charge_e": 0.84, "Hirshfeld_spin": 1.26}, {"part": "F", "count": 2, "distances_Å": {"Pt–F": 1.816}, "Hirshfeld_charge_e": -0.17, "Hirshfeld_spin": 0.25}, {"part": "F", "count": 2, "distances_Å": {"Pt–F": 1.869}, "Hirshfeld_charge_e": -0.25, "Hirshfeld_spin": 0.12}], "angles_degrees": {"F–Pt–F": [90, 180]}, "zero_point_energy_eV": 0.24, "harmonic_wavenumbers_cm⁻¹": "139 195 220 251 266 640 695 719 752", "atoms_Å": "Pt 0.000 0.000 0.000; F -1.402 0.832 -0.799; F -0.172 1.130 1.479; F 1.402 -0.833 0.799; F 0.172 -1.130 -1.479"}}, {"species": "PtF4⁺", "spin": "quartet", "⟨S²⟩_in_ωB97M-V": 3.76, "spins_relaxed": ["doublet", "quartet"], "electronic_energies_of_other_low_spins_over_this_one_eV": {"doublet": {"ωB97M-V": 0.41, "PBE0-D3(BJ)": 0.38, "r²SCAN-D4": 0.35, "B2GP-PLYP-D3(BJ)": 0.4, "note": "This is a mixture of spins (⟨S²⟩ is 1.76 in ωB97M-V), so the pure doublet's gap may differ much."}}, "starts_relaxed": {"by the learned potential": 40, "by DFT": 15}, "in_ωB97X-D3(BJ)": {"parts": [{"part": "Pt", "count": 1, "Hirshfeld_charge_e": 1.15, "Hirshfeld_spin": 1.58}, {"part": "F", "count": 4, "distances_Å": {"Pt–F": 1.798}, "Hirshfeld_charge_e": -0.04, "Hirshfeld_spin": 0.35}], "angles_degrees": {"F–Pt–F": [90, 180]}, "zero_point_energy_eV": 0.258, "harmonic_wavenumbers_cm⁻¹": "103 196 252 255 304 699 768 794 795", "atoms_Å": "Pt 0.000 0.000 0.000; F -1.465 0.778 -0.693; F -0.050 1.143 1.388; F 1.463 -0.781 0.695; F 0.048 -1.145 -1.386"}}, {"species": "PtF4⁻", "spin": "doublet", "⟨S²⟩_in_ωB97M-V": 0.75, "starts_relaxed": {"by the learned potential": 21, "by DFT": 7}, "in_ωB97X-D3(BJ)": {"parts": [{"part": "Pt", "count": 1, "Hirshfeld_charge_e": 0.44, "Hirshfeld_spin": 0.71}, {"part": "F", "count": 4, "distances_Å": {"Pt–F": 1.905}, "Hirshfeld_charge_e": -0.36, "Hirshfeld_spin": 0.07}], "angles_degrees": {"F–Pt–F": [90, 180]}, "zero_point_energy_eV": 0.219, "harmonic_wavenumbers_cm⁻¹": "203 223 225 244 255 547 603 604 628", "atoms_Å": "Pt 0.000 0.000 0.000; F -1.593 0.744 -0.732; F -0.109 1.210 1.468; F 1.594 -0.744 0.732; F 0.109 -1.210 -1.468"}}], "notes_on_the_results": {"doubts": ["CCSD(T) is unsure, since its triples move it by 0.63 eV for the vertical ionisation energy.", "The methods disagree on the spin of PtF3⁺: the singlet is lower in B2GP-PLYP-D3(BJ), by up to 0.05 eV. The relaxed PtF3⁺ is taken as the triplet in every method."]}, "run_times": ["ωB97X-D3(BJ) relaxations of a neutral species, with its vibrations, and its single points in four functionals and with spin–orbit coupling, and its ions at that structure, its Hartree–Fock orbitals and its dipole in small fields, in PySCF, 3 runs (1 to 5 atoms): 14 to 1,239 s each on 4 vCPUs (AMD EPYC).", "CCSD(T) in a quadruple-zeta basis, in PySCF, 12 runs (4 to 5 atoms): 135 to 1,802 s each on 16 vCPUs (AMD EPYC).", "search over the ions' shapes, conformers and spins, with the learned potential OrbMol-v2, 2 runs (4 to 5 atoms): 26 to 34 s each on 4 vCPUs (AMD EPYC).", "ωB97X-D3(BJ) relaxations of a cation, with its vibrations, and its single points in four functionals and with spin–orbit coupling, in PySCF, 3 runs (1 to 5 atoms): 10 to 892 s each on 4 vCPUs (AMD EPYC).", "ωB97X-D3(BJ) relaxations of an anion, with its vibrations, and its single points in four functionals and with spin–orbit coupling, in PySCF, 3 runs (1 to 5 atoms): 13 to 866 s each on 4 vCPUs (AMD EPYC).", "CCSD(T) in a quadruple-zeta basis, in PySCF, 3 runs (1 atoms): 7 to 8 s each on 4 vCPUs (AMD EPYC)."]}